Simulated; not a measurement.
{"formula": "Hf2NbCo", "space_group": "P4/mmm", "property": "orbital make-up of the electronic states", "method": {"name": "r²SCAN, with Löwdin's projections of the states", "program": "our DFT code", "known_error": "In our tests on 61 crystals, our DFT code and VASP agreed within 0.05 eV on a centre and 1 point on a share nine times in ten, but another choice of orbitals often changes a share by 10 to 60% of itself, and typically moves a centre by 0.1 eV, or by 0.3 for an early metal's d and 0.7 for a metal's p."}, "notes": ["Our DFT code projects the states on free atoms' orbitals, made orthogonal by Löwdin's method, and our own script averages over energy, so counts and shares are approximate.", "A shell's centre is the mean energy of the middle 80% of its filled states, over all its element's atoms, and its marks are the means around their 10% and 90% points. Its count includes its share of the bonds, so a formally empty shell has one too.", "Energies are from the Fermi level, and states are counted down to −12 eV, or −17 for Hf 5d and Nb 4d. A shell may have gaps between its marks, so its centre is a mean and needn't be a level. Weight in a distant band can pull a mark far out, and the centre too.", "Densities of states are of both spins, and are converged to about 5%, except beside narrow peaks and in dips. Those at the Fermi level are averaged over about 0.1 eV, so beside a steep edge they take in its tail.", "The rest of the states lies in shells that aren't named, such as most elements' outer s, or in no orbital, as between the atoms. Most metals' empty p shells aren't projected on, so their neighbours' counts and shares take in part of that weight.", "These states are calculated without spin–orbit coupling, which would split Hf 5d.", "The remaining notes are on the crystal's structure and ground state.", "r²SCAN puts the magnetic metals Cr, Fe and Co too low in energy beside many of their compounds, so one that has been made can seem unstable, most of all where that element is among its competing phases.", "r²SCAN can give a metal moments that are too large, or that the real one lacks, and can choose the wrong order."], "structure": {"cell": {"a": 3.151, "c": 7.251}, "sites": [["Hf", "2g", 0, 0, 0.2793], ["Nb", "1c", 0.5, 0.5, 0], ["Co", "1d", 0.5, 0.5, 0.5]], "relaxed_in": "r²SCAN", "starting_structure": "a calculated one from the Alexandria database"}, "values": {"filled_shells": {"Hf 5d": {"electrons_per_atom": 3.1, "centre_eV": -2.21, "lower_mark_eV": -4.1, "upper_mark_eV": -0.5}, "Nb 4d": {"electrons_per_atom": 4.3, "centre_eV": -1.76, "lower_mark_eV": -3.5, "upper_mark_eV": -0.5}, "Co 3d": {"electrons_per_atom": 7.8, "centre_eV": -2.47, "lower_mark_eV": -3.8, "upper_mark_eV": -1.4}}, "states_at_the_fermi_level_per_eV_per_atom": 0.78, "mean_states_per_eV_per_atom_in_ranges_from_the_fermi_level": {"−1.5 to 0 eV": 0.94, "−0.3 to 0 eV": 0.62, "0 to 0.3 eV": 0.85, "0 to 1.5 eV": 0.96}, "shares_at_the_fermi_level_percent": {"Hf 5d": 45, "Nb 4d": 28, "Co 3d": 8, "the rest": 18}, "states_at_the_fermi_level_per_eV_per_atom_of_its_element": {"Hf 5d": 0.71, "Nb 4d": 0.88, "Co 3d": 0.25}}, "ground_state": {"method": "r²SCAN", "program": "our DFT code", "energy_above_hull_meV_per_atom": 72, "magnetic_order": "ferromagnetic"}, "notes_on_the_results": {"notes": ["Within 1.5 eV of the Fermi level the density of states, per eV and atom and averaged over about 0.1 eV, is highest (1.72) at −1.45 eV. Within 1.5 eV of the Fermi level it is lowest (0.60) at −0.20 eV."]}, "run_times": {"this_property": ["Our DFT code, r²SCAN single point with density of states (4 atoms, 605 k-points, 3,969-point k-mesh for the density of states, spin-polarised): 44 s on 4 vCPUs (AMD EPYC)."]}}